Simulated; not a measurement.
{"formula": "Ca3CuAg3", "space_group": "C2/m", "property": "plasma frequency and Fermi velocity", "method": {"name": "r²SCAN", "program": "The DFT code and BoltzTraP2 26.3.1", "known_error": "In our tests on 28 metals, its plasma frequencies missed the measured ones by 13% in the median and were mostly too high, most of all in the magnets Fe and FeSn, at 1.7 and 2.6 times the measured."}, "notes": ["BoltzTraP2 interpolated the bands from 3727 irreducible k-points. The sums over the Fermi surface are at 300 K, without spin–orbit coupling. The plasma frequency is Drude's, unscreened. All electrons are taken to have one mean free path λ, which isn't calculated. Correlations that make electrons heavier are left out."], "structure": {"cell": {"a": 10.875, "b": 4.287, "c": 15.385, "beta": 108.66}, "sites": [["Ca", "4i", 0.0343, 0, 0.3899], ["Ca", "4i", 0.1047, 0, 0.9203], ["Ca", "4i", 0.2484, 0, 0.2395], ["Cu", "4i", 0.2636, 0, 0.6102], ["Ag", "4i", 0.3591, 0, 0.4607], ["Ag", "4i", 0.3904, 0, 0.9211], ["Ag", "4i", 0.462, 0, 0.7618]], "relaxed_in": "r²SCAN", "starting_structure": "a calculated one from the Alexandria database"}, "values": {"plasma_frequency_eV": 4.03, "rms_fermi_velocity_1e5_m_per_s": 5.58, "resistivity_times_mean_free_path_1e-16_ohm_m2": 18.6, "lowest_plasma_frequency_eV": 3.41, "highest_plasma_frequency_eV": 4.74, "resistivity_times_mean_free_path_along_best_axis_1e-16_ohm_m2": 15.5, "resistivity_times_mean_free_path_along_worst_axis_1e-16_ohm_m2": 24.3}, "ground_state": {"method": "r²SCAN", "program": "dft", "energy_above_hull_meV_per_atom": 32, "magnetic_order": "none"}, "notes_on_the_results": {"notes": ["The plasma frequency is 4.74 eV at 3° from the normal to the ab plane, 3.84 along b and 3.41 at 3° from a, with a root mean square of 4.03. On their own k-mesh, these sums have 0.48 states per eV and atom at the Fermi level.", "The resistivity times λ is 15.5 × 10⁻¹⁶ Ω m² at 5° from the normal to the ab plane, 18.0 along b and 24.3 at 5° from a, with a harmonic mean of 18.6."]}, "run_times": {"this_property": ["r²SCAN single point with band energies, 14 runs (14 atoms, 144 k-points): from 17 s (bands at 64 k-points) to 2.2 min (bands at 745 k-points) on 16 vCPUs (AMD EPYC), summing to 12 min.", "BoltzTraP2, band interpolation and Boltzmann transport, 4 runs (14 atoms, 7 bands): from 4 s (64 irreducible k-points) to 11 s (1,411 irreducible k-points) on 4 vCPUs (AMD EPYC), summing to 23 s.", "BoltzTraP2, band interpolation and Boltzmann transport (14 atoms, 7 bands, 3,727 irreducible k-points): 39 s on 32 vCPUs (AMD EPYC).", "Together these used 3.7 vCPU-hours."]}}